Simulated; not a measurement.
{"formula": "PdCu4Au3", "space_group": "Pmma", "property": "Mössbauer parameters", "of": {"nucleus": "197Au"}, "method": {"name": "r²SCAN", "program": "dft", "known_error": "Those of linear gold(I) were 11 to 38% too small, and those of square-planar gold(III) up to 1.9 mm/s off, most of all where the measured one is near zero."}, "notes": ["Spin–orbit coupling is left out, which can move the gradients at and beside Au. In our tests it moved some heavy elements' by next to nothing, and Bi's in Bi₂Se₃ by over half.", "Where the asymmetry is near 1, the signs and Vzz's axis say little."], "caution": "Some of these results are doubtful; see the notes after them.", "values": {"sites": {"Au1": {"isomer_shift_mm_per_s": null, "quadrupole_splitting_mm_per_s": 0.92, "Vzz_1e21_V_per_m2": 7.59, "asymmetry": 0.98}, "Au2": {"isomer_shift_mm_per_s": null, "quadrupole_splitting_mm_per_s": -0.37, "Vzz_1e21_V_per_m2": -3.31, "asymmetry": 0.59, "Vzz_axis": "along b (towards a neighbouring Au)"}, "Au3": {"isomer_shift_mm_per_s": null, "quadrupole_splitting_mm_per_s": -0.68, "Vzz_1e21_V_per_m2": -6.31, "asymmetry": 0.36, "Vzz_axis": "along b (towards a neighbouring Au)"}}}, "structure": {"cell": {"a": 8.894, "b": 5.634, "c": 4.528}, "sites": [["Pd", "2a", 0, 0, 0], ["Cu", "4h", 0, 0.2456, 0.5], ["Cu", "4k", 0.25, 0.2452, 0.1029], ["Au", "2b", 0, 0.5, 0], ["Au", "2e", 0.25, 0, 0.5998], ["Au", "2f", 0.25, 0.5, 0.5934]], "relaxed_in": "r²SCAN", "starting_structure": "a calculated one from the Alexandria database"}, "ground_state": {"method": "r²SCAN", "program": "dft", "energy_above_hull_meV_per_atom": 11, "magnetic_order": "none"}, "notes_on_the_results": {"notes": ["The parameters are for atoms at rest. Velocities are for the γ ray of 77.3 keV. The splitting has the sign of eQVzz, for the ground level's tabulated quadrupole moment Q of +547 mb (Stone, IAEA, INDC(NDS)-0833, 2021). A site's number counts its element's sites in the structure's order.", "At Au1 the isomer shift comes out as +1.81 mm/s.", "At Au1, a coarser mesh of k-points changes the quadrupole splitting by 0.09 mm/s.", "At Au1 the asymmetry is so near 1 that the quadrupole splitting and Vzz have no sign.", "At Au2 the isomer shift comes out as +1.58 mm/s.", "At Au2, a coarser mesh of k-points changes the quadrupole splitting by 0.03 mm/s.", "At Au3 the isomer shift comes out as +1.48 mm/s.", "By Löwdin's projections in the DFT code, Au1's d orbitals hold 9.76 electrons, and dxy + dx²−y² − (dxz + dyz)/2 − dz² is −0.01, with z along the axis of Vzz; Au2's d orbitals hold 9.75 electrons, and dxy + dx²−y² − (dxz + dyz)/2 − dz² is +0.01, with z along the axis of Vzz; Au3's d orbitals hold 9.75 electrons, and dxy + dx²−y² − (dxz + dyz)/2 − dz² is +0.02, with z along the axis of Vzz. These counts move charge from anions to cations, so they compare only between sites with like neighbours, and to about 0.03 electron. A positive imbalance makes Vzz more positive, but uneven p orbitals, which aren't counted, often outweigh it.", "The isomer shift is against a source in Pt, from the density at the nucleus by a straight line that is fitted to the measured shifts of 12 sites. It misses those by nearly a fifth of their range, so the shift isn't given as a value."]}, "run_times": {"this_property": ["r²SCAN single point with electric field gradients (16 atoms, 800 k-points): 2.0 min on 4 vCPUs (Intel Xeon).", "r²SCAN single point with electric field gradients on a coarser k-mesh as a check (16 atoms, 384 k-points): 46 s on 4 vCPUs (Intel Xeon).", "r²SCAN single point (16 atoms, 384 k-points): 51 s on 16 vCPUs (Intel Xeon).", "Together these used 25 vCPU-minutes."]}}